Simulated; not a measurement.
{"formula": "BiCdO2Cl", "space_group": "P2_1/m", "property": "relaxed structure and ground state", "method": {"name": "r²SCAN0", "program": "dft", "in_general": "The crystal is relaxed with density functional theory in a plane-wave PAW code, using r²SCAN0, a hybrid of r²SCAN with a quarter of exact exchange, with spin. DFT starts from a learned potential's guess (PET-MAD or PET-OMat) where that lies near the starting structure, and from the starting structure too where the guess goes far. A few collinear magnetic orders are tried wherever a moment survives, and the relaxation keeps the starting symmetry unless such an order lowers it. All this is at 0 K, for perfectly ordered crystals, without zero-point energy, spin–orbit coupling, a Hubbard U or long-range dispersion forces. Here r²SCAN relaxes each crystal first and searches its magnetic orders. r²SCAN0 then relaxes it again on a coarser k-mesh, and its energy is corrected to the usual mesh by the change that r²SCAN shows between the two. In HSE06, where we tested it, that leaves an error of about 2 meV per atom in an insulator, and up to 20 in a metal. Where both functionals give a crystal no moments and a gap of over 0.15 eV, and r²SCAN shows that the coarser mesh displaces its structure, that is corrected in the same way.", "caveats": ["Spin–orbit coupling, which is left out, may narrow this gap. In our tests on 266 insulators with bismuth, pooled over methods from PBE and r²SCAN to hybrids and G₀W₀, it took 0.45 eV off the gap in the median, and up to 1.7."]}, "structure": {"cell": {"a": 6.104, "b": 4.111, "c": 7.584, "beta": 100.86}, "sites": [["Bi", "2e", 0.1871, 0.25, 0.4035], ["Cd", "2e", 0.1603, 0.25, 0.9067], ["O", "2e", 0.9584, 0.25, 0.5925], ["O", "2e", 0.9906, 0.25, 0.1475], ["Cl", "2e", 0.5395, 0.25, 0.816]], "relaxed_in": "r²SCAN0", "starting_structure": "a measured one from the Crystallography Open Database", "before_relaxation": {"space_group": "P2_1/m", "cell": {"a": 6.059, "b": 4.14, "c": 7.588, "beta": 101.53}, "sites": [["Bi", "2e", 0.1899, 0.25, 0.4046], ["Cd", "2e", 0.1637, 0.25, 0.9092], ["O", "2e", 0.945, 0.25, 0.6], ["O", "2e", 0.987, 0.25, 0.136], ["Cl", "2e", 0.536, 0.25, 0.8182]]}}, "values": {"volume_Å3_per_atom": 18.69, "density_g_per_cm3": 6.91, "formation_energy_eV_per_atom": -1.354, "band_gap_eV": 5.15, "least_direct_gap_eV": 5.3, "magnetic_order": "none"}, "measured": ["Measured at 293 K: a = 6.059 Å, b = 4.140 Å, c = 7.588 Å and β = 101.53° (Kirik et al., Acta Crystallographica C, 2001; COD 2012362). The relaxed volume is 0.2% larger. In the measured cell, the relaxed fractional coordinates put every atom within 0.11 Å of its measured place."], "notes_on_the_results": {"notes": ["Relaxed BiCdO₂Cl: space group P2_1/m, 10 atoms in the primitive cell, 18.69 Å³ per atom, 6.91 g/cm³", "Neighbours: Bi has 4 O (1 at 2.08, 1 at 2.18 and 2 at 2.24 Å) and 2 Cl at 3.29 Å [1 more Cl at 3.45 Å]. Cd has 4 O (3 at 2.26 and 1 at 2.47 Å) and 3 Cl (1 at 2.54 and 2 at 3.25 Å) [1 more Cl at 3.72 Å]. O1 has 3 Bi (1 at 2.18 and 2 at 2.24 Å) and 1 Cd at 2.47 Å. O2 has 1 Bi at 2.08 Å and 3 Cd at 2.26 Å. Cl has 3 Cd (1 at 2.54 and 2 at 3.25 Å) and 2 Bi at 3.29 Å. The shortest Cd–Cd distance is 3.33 Å, Bi–Cd 3.52 Å and Bi–Bi 3.58 Å.", "The strongest bonds, judged by their lengths, form layers, and the shortest contact between those is Cd–Cl at 3.25 Å. The longer bonds between the layers would make it count as three-dimensional if all were about 0.1 Å shorter, so calling it layered says little about how firmly the layers hold.", "Formation energy: −1.354 eV per atom, from rhombohedral Bi (space group R-3m), hcp Cd (space group P6_3/mmc), O₂ molecules and Cl₂ molecules.", "Magnetism: no moments.", "r²SCAN had relaxed the crystal to 19.01 Å³ per atom.", "Band gap (r²SCAN0): 5.15 eV, indirect, from a point near k = (0.28, 0, 0.28) to the zone-boundary point k = (0, 0, 0.5). The least direct gap is 5.30 eV, at the zone-boundary point k = (0, 0, 0.5). Spin–orbit coupling, which is left out, may narrow this gap. In our tests on 266 insulators with bismuth, pooled over methods from PBE and r²SCAN to hybrids and G₀W₀, it took 0.45 eV off the gap in the median, and up to 1.7. On this structure r²SCAN's gap is 3.46 eV, and its least direct gap is 3.59 eV. Here k is in the reciprocal axes of the conventional cell."]}, "run_times": {"this_calculation": ["r²SCAN single point, 3 runs (10 atoms): from 4 s (18 k-points) to 23 s (200 k-points) on 4 vCPUs (Intel Xeon), summing to 37 s.", "r²SCAN relaxation (10 atoms, 48 k-points, 7 steps): 14 s on 4 vCPUs (Intel Xeon).", "r²SCAN relaxation (10 atoms, 200 k-points, 2 steps): 6 s on 16 vCPUs (AMD EPYC).", "r²SCAN0 relaxation (10 atoms, 18 k-points, 8 steps): 45 s on 16 vCPUs (Intel Xeon).", "r²SCAN single point with band energies (10 atoms, 48 k-points, bands at 121 k-points): 5 s on 16 vCPUs (AMD EPYC).", "r²SCAN single point with band energies, 2 runs (10 atoms, 48 k-points): 10 s (bands at 20 k-points) and 11 s (bands at 32 k-points) on 4 vCPUs (Intel Xeon).", "r²SCAN0 single point with band energies (10 atoms, 45 k-points, bands at 4 k-points): 13 s on 16 vCPUs (AMD EPYC).", "Together these used 23 vCPU-minutes."]}}